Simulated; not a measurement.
{"formula": "Y3RhPd2In3", "space_group": "P-62m", "property": "plasma frequency and Fermi velocity", "method": {"name": "r²SCAN", "program": "The DFT code and BoltzTraP2 26.3.1", "known_error": "In our tests on 28 metals, its plasma frequencies missed the measured ones by 13% in the median and were mostly too high, most of all in the magnets Fe and FeSn, at 1.7 and 2.6 times the measured."}, "notes": ["BoltzTraP2 interpolated the bands from 247 irreducible k-points. The sums over the Fermi surface are at 300 K, without spin–orbit coupling. The plasma frequency is Drude's, unscreened. All electrons are taken to have one mean free path λ, which isn't calculated. Correlations that make electrons heavier are left out."], "structure": {"cell": {"a": 7.607, "c": 3.882}, "sites": [["Y", "3f", 0.4036, 0, 0], ["Rh", "1a", 0, 0, 0], ["Pd", "2d", "1/3", "2/3", 0.5], ["In", "3g", 0.7447, 0, 0.5]], "relaxed_in": "r²SCAN", "starting_structure": "a calculated one from the Open Quantum Materials Database"}, "values": {"plasma_frequency_eV": 3.76, "rms_fermi_velocity_1e5_m_per_s": 3.78, "resistivity_times_mean_free_path_1e-16_ohm_m2": 15.4, "lowest_plasma_frequency_eV": 3.58, "highest_plasma_frequency_eV": 4.09, "resistivity_times_mean_free_path_along_best_axis_1e-16_ohm_m2": 11.6, "resistivity_times_mean_free_path_along_worst_axis_1e-16_ohm_m2": 18.4}, "ground_state": {"method": "r²SCAN", "program": "dft", "energy_above_hull_meV_per_atom": 9, "magnetic_order": "none"}, "notes_on_the_results": {"notes": ["The plasma frequency is 3.58 eV in the ab plane and 4.09 along c, with a root mean square of 3.76. On their own k-mesh, these sums have 0.82 states per eV and atom at the Fermi level.", "The resistivity times λ is 18.4 × 10⁻¹⁶ Ω m² in the ab plane and 11.6 along c, with a harmonic mean of 15.4."]}, "run_times": {"this_property": ["r²SCAN single point with band energies, 2 runs (9 atoms, 250 k-points): 19 s (bands at 49 k-points) and 29 s (bands at 108 k-points) on 4 vCPUs (AMD EPYC).", "r²SCAN single point with band energies, 3 runs (9 atoms, 250 k-points): from 12 s (bands at 247 k-points) to 23 s (bands at 320 k-points) on 16 vCPUs (AMD EPYC), summing to 55 s.", "BoltzTraP2, band interpolation and Boltzmann transport, 3 runs (9 atoms, 6 bands): from 5 s (49 irreducible k-points) to 5 s (247 irreducible k-points) on 4 vCPUs (Intel Xeon), summing to 15 s.", "Together these used 19 vCPU-minutes."]}}